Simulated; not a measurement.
{"formula": "InSbSe3", "space_group": "Pnma", "property": "core-level shift in X-ray photoemission", "of": {"line": "Se 3d", "reference": "2H-NbSe₂, in space group 194"}, "method": {"name": "r²SCAN without spin–orbit coupling, with a core electron taken out of one atom in a supercell of 60 atoms, and the valence electrons relaxed (ΔSCF). Our own script subtracts the reference crystal's result", "program": "VASP 6.6.1, with our DFT code and pydefect 0.10.1 for a charged supercell's images", "known_error": "In our tests on 31 lines of mostly covalent crystals with a gap and no oxygen or halogen, it missed the measured shifts by 0.3 eV on average, usually too high, and by about 0.9 in diamond, AlN and ZnS, while in ionic oxides most shifts were about 1 eV too high."}, "notes": ["The hole leaves the supercell charged. The screening part includes a correction of +0.16 eV for its periodic images, with the electrons' permittivity of 9.6 to 12.1 that our DFT code gives in r²SCAN.", "Counted from the valence band's top, as the known error's measurements of such crystals are too, a shift tells as much of that top as of the atom's charge. Counted from the Fermi level, as most spectra are, the line would lie higher by up to that top's real distance from the conduction band. The top is r²SCAN's, whose error differs between kinds of state, so a small shift between two crystals with unlike tops may be the functional's.", "The sites of Se are numbered as the structure lists them, and a value without a site is the mean over its atoms.", "A positive shift is a higher binding energy than the reference's. The initial-state part is from the level's depth in the ground state, and the screening part is positive where the hole is screened less well than in the reference. Satellites, vibrations and surfaces are left out.", "The level's depth is from the crystal's own cell, and the screening part from two runs of the supercell with the same settings, with the hole and without. There the hole's atom is a species of its own, and the others may have softer PAW files.", "The reference was calculated at its measured structure.", "The remaining notes are on the crystal's structure and ground state.", "The gap in r²SCAN+rVV10 is typically 20 to 30% too narrow, by our tests."], "structure": {"cell": {"a": 9.744, "b": 4, "c": 13.904}, "sites": [["In", "4c", 0.1481, 0.25, 0.0454], ["Sb", "4c", 0.0288, 0.25, 0.6429], ["Se", "4c", 0.0048, 0.25, 0.8811], ["Se", "4c", 0.161, 0.25, 0.4771], ["Se", "4c", 0.3065, 0.25, 0.2069]], "relaxed_in": "r²SCAN+rVV10", "starting_structure": "a calculated one from the Materials Project"}, "values": {"binding_energy_from_the_valence_band_top_eV": 52.96, "binding_energy_shift_eV": -0.14, "initial_state_part_eV": -0.37, "screening_part_eV": 0.23, "binding_energy_from_the_valence_band_top_by_site_eV": {"Se1": 52.63, "Se2": 53.04, "Se3": 53.21}, "binding_energy_shift_by_site_eV": {"Se1": -0.47, "Se2": -0.06, "Se3": 0.11}, "initial_state_part_by_site_eV": {"Se1": -0.77, "Se2": -0.28, "Se3": -0.07}, "screening_part_by_site_eV": {"Se1": 0.3, "Se2": 0.23, "Se3": 0.18}, "counted_from": "the valence band's top", "reference_counted_from": "the Fermi level"}, "ground_state": {"method": "r²SCAN+rVV10", "program": "our DFT code", "energy_above_hull_meV_per_atom": 0, "magnetic_order": "none"}, "run_times": {"this_property": ["Our DFT code, r²SCAN DFPT permittivity and Born charges with their ground state (20 atoms, 63 k-points, further k-points of its own for the field's response): 3.2 min on 16 vCPUs (Intel Xeon).", "pydefect, image-charge correction: 2 s on 4 vCPUs (AMD EPYC).", "Its runs, timed or not, include those on its reference."]}}